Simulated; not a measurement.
{"material": "amorphous SiO₂/largely crystalline HfO₂ with an oxide layer of U, at 10.9×10¹⁴ cations/cm²", "family": "thinner and thicker dipole layers between amorphous silica and largely crystalline hafnia", "design": {"dopant": "U", "codopant": null, "share": 50, "cations": 12}, "added_cations_1e14_per_cm2": {"U": 10.88}, "method": "Learned potentials made this structure. NEP89 quenched the two films, and PET-MAD relaxed them, and then, with every mass set to 25 u, melted the middle of the stack at 5000 K, held it at 3200 K for 4.5 ps, cooled it to 1400 K in 9 ps and then to 100 K, and relaxed it. r²SCAN at 500 eV (PAW, Γ point, dipole correction) then relaxed it for up to 12 steps, towards 0.12 eV/Å. Atoms tagged 0 stayed where the potentials put them, and those tagged 2 moved as one body. The undoped stacks' and crystalline oxides' values were calculated beforehand in the DFT code, with the same PAW files. A threshold shift is the vacuum step of a blank, which is the same stack with a layer of HfO₂, less this stack's. The blank's layer has as many cations as this one. What HSE06 adds to the blank is taken from a blank with eight. No cell was tested for whether bonds still join the silica to the hafnia.", "check_against_measurements": "At this dose the method failed its check. With La, Al and Y, mean shifts from the blank were 0.37 V off, where predicting no shift gives 0.29, though the three came out in the measured order. From the stack with no layer, which wasn't the check's zero, they were 0.20 V off. The measured values were interpolated or scaled from other doses, and the other elements and quantities are unchecked at this one. No measured shift was compared for U.", "limits": "There is no silicon channel, gate metal or fixed charge, and the layer was put at the interface by hand. The potentials have no explicit long-range electrostatics. PET-MAD's energies favour large dipoles more than r²SCAN's do, so it probably exaggerates differences between layers. The slab's free faces can set its gap. The melt's height is fixed by an assumed volume for each oxide, which the added thickness mostly repeats.", "note": "This is one small glass. Its step scatters from glass to glass by 0.6 to 1.2 V, depending on the layer, so only the mean of many is a prediction. A state's shares are as the DFT code divides it among the atoms, and another division would give other shares.", "zero_of_the_shifts": "The blank only adds HfO₂ to HfO₂, which should shift nothing, yet its vacuum step lies 0.41 ± 0.05 V from that of the stack with no layer, for an unknown cause. So the zero of these shifts is unsure by about that much, and those from the blank were mostly more negative than the measured ones. This layer's mean shift is negative from the blank and positive from the stack with no layer, so the calculation doesn't show which way it moves a threshold.", "threshold_shift_of_all_cells_V": {"mean": -0.301, "standard_error": 0.068, "cells": 117, "mean_from_the_stack_with_no_layer": 0.096}, "r2SCAN": {"vacuum_step_hafnia_less_silica_eV": -1.992, "slab_gap_eV": 1.611, "highest_filled_state_shares": {"O": 0.76, "Si": 0.02, "Hf": 0.0, "U": 0.23}, "lowest_empty_state_shares": {"O": 0.11, "Si": 0.0, "Hf": 0.0, "U": 0.88}, "threshold_shift_V": 0.187, "largest_force_left_eV_per_angstrom": 0.118, "dopants": {"U": {"effective_coordination_number": 4.0, "oxygen_bond_angstrom": 1.966, "share_of_its_oxygens_on_Si": 0.14, "share_of_its_oxygens_on_Hf": 0.21}}, "Si_O_Si_bridges": 44, "oxygens_on_one_Si": 8, "O_O_bonds": 0}, "structure_from_the_learned_potentials": {"cell_angstrom": [10.5, 10.5, 33.0], "elements": "O O Si O O O O Si O O O Si O O O Si O Si Si O O O O O O O Si O Si Si O O O Si O O Si O Si O Si O O O O Si O O Si O Si O O O O Si O O Si O O Si Si O O Si Si O Si Si O O O O Hf O O O O O O O O O Hf Hf O Hf Hf O O Hf O Hf O O O Hf O Hf Hf O O O O O O Hf Hf O O O Hf Hf O O Hf O Hf O O Hf O O O Hf O O O O Hf Hf O Hf O O O Hf O O O O Hf Hf O O O U O U O U O O O U O O O O O O U O O O O O U O O U O O O U O O O O U O U O O O O O O U O U", "tags": "100010011000011001001011001001101010111110011001111100111000010011110011221211122212221211122112112121212221221112121211222212211112221121112121111111111111111111111111111111111111111111111111", "positions_angstrom": [[6.322, 9.064, 10.112], [10.329, 9.98, 5.659], [3.38, 1.358, 6.362], [6.757, 5.049, 8.556], [0.45, 9.298, 10.295], [6.169, 8.656, 5.859], [4.841, 9.188, 8.041], [3.054, 9.07, 11.627], [4.525, 5.937, 13.357], [3.032, 5.545, 5.434], [8.821, 7.913, 5.735], [7.364, 7.682, 6.402], [7.902, 3.769, 6.587], [8.175, 7.256, 10.307], [3.296, 2.176, 10.658], [0.332, 0.782, 6.477], [10.494, 8.426, 7.767], [4.219, 2.078, 9.358], [10.331, 9.633, 8.856], [9.469, 2.91, 8.583], [9.522, 3.45, 11.078], [4.723, 3.605, 9.183], [6.852, 3.816, 10.87], [5.29, 0.876, 9.637], [10.488, 4.592, 6.879], [1.016, 7.548, 5.468], [10.477, 3.13, 9.837], [3.54, 8.05, 6.096], [9.413, 3.357, 7.022], [5.21, 6.831, 12.173], [7.949, 3.034, 13.136], [0.295, 0.471, 8.081], [0.837, 1.818, 10.295], [10.304, 8.426, 6.137], [5.246, 5.889, 10.77], [1.853, 0.997, 6.042], [0.265, 8.825, 11.868], [8.642, 1.293, 15.082], [8.6, 2.835, 14.588], [4.32, 8.206, 12.185], [2.026, 1.545, 11.415], [9.912, 2.078, 6.155], [6.963, 6.157, 6.099], [8.472, 5.432, 12.261], [0.893, 4.428, 9.348], [3.625, 4.202, 6.2], [1.872, 6.428, 7.599], [9.885, 7.457, 17.814], [7.675, 8.502, 9.424], [3.572, 9.331, 10.111], [5.852, 4.626, 9.868], [2.543, 0.096, 11.993], [3.558, 1.579, 7.969], [3.666, 2.724, 5.51], [2.722, 0.949, 19.166], [5.002, 9.779, 9.51], [2.651, 8.882, 20.13], [4.324, 0.111, 5.895], [2.386, 6.914, 6.116], [5.187, 4.408, 6.567], [7.48, 7.823, 8.002], [8.237, 6.971, 11.899], [4.714, 9.126, 6.44], [2.556, 3.998, 7.423], [6.747, 7.286, 12.49], [8.177, 3.927, 11.802], [3.545, 5.556, 14.599], [9.605, 7.758, 12.274], [6.7, 4.818, 6.944], [1.29, 4.928, 7.835], [8.535, 5.465, 19.008], [8.726, 9.722, 9.223], [6.432, 5.788, 27.502], [1.182, 8.542, 25.741], [2.982, 3.408, 22.197], [1.174, 5.814, 25.55], [7.982, 0.654, 19.109], [6.336, 1.473, 16.815], [8.075, 4.709, 21.966], [4.686, 8.544, 25.73], [4.684, 0.569, 25.545], [6.432, 0.538, 27.497], [8.124, 9.975, 21.984], [2.929, 5.789, 27.496], [9.934, 9.662, 26.039], [8.18, 1.825, 27.134], [2.969, 4.646, 23.894], [8.181, 7.074, 27.132], [1.147, 0.983, 23.472], [2.937, 1.953, 23.689], [1.226, 10.277, 21.856], [4.682, 1.827, 27.128], [4.68, 3.292, 25.739], [4.679, 0.816, 23.44], [6.356, 4.666, 23.896], [9.932, 8.227, 27.566], [4.708, 9.903, 21.981], [8.132, 0.816, 23.443], [6.43, 8.229, 27.553], [4.647, 6.087, 23.425], [4.682, 7.079, 27.123], [1.146, 2.575, 22.033], [6.43, 2.979, 27.563], [6.424, 1.968, 23.747], [1.178, 3.29, 25.738], [9.929, 5.785, 27.502], [8.188, 8.539, 25.741], [9.854, 8.697, 22.233], [9.927, 4.409, 26.032], [9.928, 2.977, 27.559], [1.148, 7.718, 22.05], [10.094, 4.699, 23.656], [8.186, 6.116, 23.397], [2.928, 4.41, 26.032], [8.067, 2.219, 21.835], [2.935, 8.228, 27.553], [2.936, 8.754, 22.236], [9.935, 0.536, 27.511], [9.714, 3.386, 22.121], [2.894, 9.969, 23.888], [2.929, 2.978, 27.559], [2.935, 9.661, 26.028], [8.187, 0.563, 25.554], [4.683, 5.814, 25.546], [8.244, 7.486, 21.92], [1.18, 1.825, 27.131], [2.936, 0.537, 27.495], [1.563, 9.007, 17.652], [6.227, 5.598, 16.56], [6.432, 9.924, 23.888], [6.423, 3.392, 22.302], [6.432, 4.41, 26.033], [8.178, 3.285, 25.739], [1.179, 7.076, 27.13], [9.836, 1.977, 23.641], [8.876, 5.974, 15.526], [8.179, 5.813, 25.55], [1.244, 6.208, 23.444], [10.185, 3.35, 14.625], [1.766, 2.844, 17.114], [1.177, 0.567, 25.55], [0.778, 0.635, 15.306], [6.438, 9.662, 26.028], [6.471, 8.714, 22.1], [3.201, 1.965, 14.795], [6.822, 8.599, 20.045], [4.467, 7.622, 18.28], [8.651, 5.619, 17.244], [9.954, 9.956, 23.87], [8.131, 1.803, 17.441], [7.392, 7.484, 17.526], [5.279, 7.87, 16.664], [2.14, 4.853, 14.229], [1.76, 8.166, 12.039], [3.939, 10.038, 16.858], [1.619, 2.78, 14.701], [0.573, 5.288, 17.055], [2.997, 7.277, 23.756], [9.627, 3.091, 17.674], [0.19, 1.223, 19.182], [4.246, 2.604, 17.629], [0.64, 8.034, 15.33], [1.26, 7.177, 16.997], [9.985, 9.051, 20.091], [6.997, 3.467, 18.285], [10.464, 3.935, 20.188], [4.272, 4.326, 15.422], [4.776, 4.782, 21.792], [3.563, 5.824, 20.128], [4.466, 7.348, 21.654], [6.354, 7.201, 23.515], [1.045, 3.378, 18.734], [9.924, 7.201, 23.737], [8.484, 8.885, 14.659], [2.168, 5.419, 21.703], [9.905, 9.899, 14.949], [6.297, 9.624, 17.66], [3.361, 6.751, 15.728], [5.464, 1.147, 19.681], [2.759, 3.708, 20.003], [1.254, 10.145, 19.568], [4.848, 5.13, 18.939], [4.67, 0.457, 18.26], [4.693, 2.294, 21.955], [7.755, 3.494, 15.813], [10.481, 10.056, 12.859], [2.065, 6.206, 18.905], [1.524, 2.407, 12.669], [5.804, 8.252, 15.031], [5.484, 3.876, 16.991], [9.076, 10.086, 17.157], [8.124, 9.062, 18.66]]}, "structure_after_r2SCAN": {"cell_angstrom": [10.5, 10.5, 33.0], "elements": "O O Si O O O O Si O O O Si O O O Si O Si Si O O O O O O O Si O Si Si O O O Si O O Si O Si O Si O O O O Si O O Si O Si O O O O Si O O Si O O Si Si O O Si Si O Si Si O O O O Hf O O O O O O O O O Hf Hf O Hf Hf O O Hf O Hf O O O Hf O Hf Hf O O O O O O Hf Hf O O O Hf Hf O O Hf O Hf O O Hf O O O Hf O O O O Hf Hf O Hf O O O Hf O O O O Hf Hf O O O U O U O U O O O U O O O O O O U O O O O O U O O U O O O U O O O O U O U O O O O O O U O U", "tags": "100010011000011001001011001001101010111110011001111100111000010011110011221211122212221211122112112121212221221112121211222212211112221121112121111111111111111111111111111111111111111111111111", "positions_angstrom": [[6.347, 9.051, 10.106], [10.329, 9.98, 5.659], [3.38, 1.358, 6.362], [6.757, 5.049, 8.556], [0.472, 9.329, 10.292], [6.169, 8.656, 5.859], [4.841, 9.188, 8.041], [3.113, 9.102, 11.646], [4.821, 5.99, 13.399], [3.032, 5.545, 5.434], [8.821, 7.913, 5.735], [7.364, 7.682, 6.402], [7.902, 3.769, 6.587], [8.292, 7.29, 10.267], [3.34, 2.158, 10.651], [0.332, 0.782, 6.477], [10.494, 8.426, 7.767], [4.246, 2.069, 9.341], [10.331, 9.633, 8.856], [9.469, 2.91, 8.583], [9.534, 3.452, 11.074], [4.723, 3.605, 9.183], [6.863, 3.837, 10.898], [5.339, 0.884, 9.604], [10.488, 4.592, 6.879], [1.016, 7.548, 5.468], [10.49, 3.128, 9.832], [3.54, 8.05, 6.096], [9.413, 3.357, 7.022], [5.329, 6.891, 12.135], [8.05, 3.148, 13.188], [0.295, 0.471, 8.081], [0.857, 1.831, 10.346], [10.304, 8.426, 6.137], [5.299, 5.924, 10.759], [1.853, 0.997, 6.042], [0.327, 8.874, 11.861], [8.956, 1.545, 15.156], [8.834, 3.06, 14.584], [4.368, 8.216, 12.21], [2.075, 1.567, 11.433], [9.912, 2.078, 6.155], [6.963, 6.157, 6.099], [8.531, 5.487, 12.218], [0.903, 4.422, 9.35], [3.625, 4.202, 6.2], [1.872, 6.428, 7.599], [10.277, 7.764, 17.707], [7.706, 8.516, 9.407], [3.616, 9.368, 10.134], [5.864, 4.625, 9.864], [2.611, 0.128, 12.039], [3.558, 1.579, 7.969], [3.666, 2.724, 5.51], [3.056, 1.295, 19.086], [5.043, 9.786, 9.498], [3.21, 9.327, 20.12], [4.324, 0.111, 5.895], [2.386, 6.914, 6.116], [5.187, 4.408, 6.567], [7.48, 7.823, 8.002], [8.33, 7.03, 11.857], [4.714, 9.126, 6.44], [2.556, 3.998, 7.423], [6.85, 7.395, 12.421], [8.211, 3.976, 11.793], [3.847, 5.749, 14.663], [9.659, 7.838, 12.292], [6.7, 4.818, 6.944], [1.29, 4.928, 7.835], [9.07, 5.635, 18.848], [8.732, 9.752, 9.211], [6.959, 6.123, 27.506], [1.709, 8.877, 25.746], [3.512, 3.694, 22.214], [1.701, 6.149, 25.554], [8.411, 0.733, 19.174], [6.788, 1.677, 16.873], [8.6, 5.011, 21.988], [5.213, 8.879, 25.734], [5.212, 0.904, 25.549], [6.96, 0.873, 27.502], [8.663, 10.281, 21.994], [3.457, 6.124, 27.5], [10.462, 9.997, 26.043], [8.707, 2.16, 27.139], [3.493, 4.973, 23.882], [8.708, 7.409, 27.136], [1.671, 1.296, 23.484], [3.469, 2.271, 23.705], [1.704, 10.599, 21.846], [5.209, 2.162, 27.133], [5.208, 3.628, 25.744], [5.21, 1.12, 23.449], [6.863, 4.995, 23.889], [10.459, 8.562, 27.571], [5.245, 10.179, 22.018], [8.66, 1.133, 23.452], [6.957, 8.564, 27.558], [5.151, 6.401, 23.414], [5.209, 7.414, 27.128], [1.669, 2.883, 22.054], [6.957, 3.314, 27.567], [6.953, 2.294, 23.763], [1.705, 3.625, 25.743], [10.456, 6.12, 27.506], [8.715, 8.874, 25.746], [10.384, 9.006, 22.257], [10.454, 4.744, 26.036], [10.456, 3.312, 27.564], [1.674, 8.027, 22.038], [10.626, 5.028, 23.656], [8.704, 6.433, 23.396], [3.456, 4.745, 26.036], [8.595, 2.524, 21.845], [3.462, 8.563, 27.557], [3.453, 9.073, 22.217], [10.462, 0.871, 27.515], [10.241, 3.694, 22.149], [3.399, 10.298, 23.875], [3.456, 3.313, 27.563], [3.462, 9.996, 26.032], [8.714, 0.898, 25.558], [5.21, 6.149, 25.551], [8.785, 7.788, 21.915], [1.707, 2.16, 27.135], [3.463, 0.872, 27.5], [1.954, 9.27, 17.75], [6.586, 5.824, 16.589], [6.97, 10.256, 23.895], [6.946, 3.695, 22.315], [6.959, 4.745, 26.038], [8.705, 3.62, 25.743], [1.706, 7.411, 27.135], [10.357, 2.306, 23.668], [9.177, 6.295, 15.386], [8.706, 6.148, 25.554], [1.77, 6.539, 23.453], [10.385, 3.63, 14.527], [2.179, 3.177, 17.121], [1.704, 0.902, 25.554], [1.127, 0.968, 15.211], [6.966, 9.997, 26.032], [7.02, 9.036, 22.098], [3.469, 2.368, 14.665], [7.235, 8.839, 20.065], [4.823, 7.815, 18.258], [9.066, 5.84, 17.086], [10.49, 10.285, 23.878], [8.583, 2.006, 17.512], [7.78, 7.674, 17.62], [5.663, 8.058, 16.64], [2.427, 5.093, 14.252], [1.813, 8.205, 12.034], [4.359, 10.218, 16.775], [1.837, 3.07, 14.662], [0.939, 5.601, 16.94], [3.516, 7.606, 23.764], [10.069, 3.34, 17.561], [0.565, 1.647, 19.251], [4.677, 2.767, 17.617], [1.088, 8.36, 15.344], [1.675, 7.461, 16.99], [10.51, 9.344, 20.093], [7.466, 3.601, 18.333], [10.964, 4.254, 20.198], [4.504, 4.592, 15.625], [5.276, 5.071, 21.765], [4.03, 6.06, 20.1], [4.883, 7.599, 21.617], [6.858, 7.518, 23.478], [1.476, 3.67, 18.732], [10.446, 7.53, 23.751], [8.86, 9.095, 14.788], [2.679, 5.735, 21.688], [10.256, 10.161, 14.962], [6.702, 9.801, 17.63], [3.697, 7.038, 15.688], [5.842, 1.278, 19.648], [3.261, 3.982, 20.016], [1.668, 10.496, 19.589], [5.303, 5.289, 18.912], [5.051, 0.594, 18.23], [5.226, 2.579, 21.957], [8.054, 3.772, 15.83], [10.589, 10.139, 12.843], [2.49, 6.312, 18.846], [1.664, 2.484, 12.698], [6.242, 8.395, 15.024], [5.901, 4.07, 17.024], [9.498, 10.415, 17.155], [8.55, 9.239, 18.647]]}, "run_times": ["melt and quench of 2 cells with the learned potential PET-MAD, 64 runs (192 atoms): 3,184 to 7,906 s each on 4 vCPUs (AMD EPYC, Intel Xeon).", "r²SCAN relaxation, 128 runs (192 atoms): 1,016 to 10,690 s each on 16 vCPUs (AMD EPYC, Intel Xeon).", "HSE06 single point, 4 runs (192 atoms): 844 to 1,442 s each on 16 vCPUs (AMD EPYC)."]}